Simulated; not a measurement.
{"formula": "B4C", "space_group": "Cm", "property": "sound speeds, the Debye temperature, and rough estimates of the thermal conductivity", "method": {"name": "Christoffel's equation for sound, starting from the crystal as relaxed in rev-vdW-DF2", "program": "VASP 6.6.1", "run_in": "rev-vdW-DF2", "by_quantity": ["Debye temperature, longitudinal speed of sound, transverse speed of sound: rev-vdW-DF2, from the elastic constants"], "in_general": "The elastic constants, from strained cells in the ground state's own method, give the speeds and the Debye temperature. Cahill's model gives the conductivity of a glass, and Slack's formula a rough one for the crystal, with no scattering calculated and the anharmonicity guessed from Poisson's ratio. In our test on 51 measured crystals, with r²SCAN's elastic constants, Slack's was typically off by a factor of 2.6, either way. The ground state's own program gives the stresses. Our own scripts fit the elastic constants to them, and apply the published formulas.", "caveats": ["Real boron carbide has mostly B₁₁C icosahedra and C–B–C chains, and is rhombohedral because the C takes different places in different icosahedra. In this ordered monoclinic model it always takes the same."]}, "structure": {"cell": {"a": 8.764, "b": 5.599, "c": 5.047, "beta": 118.78}, "sites": [["B", "2a", 0, 0, 0], ["B", "2a", 0.185, 0, 0.6575], ["B", "2a", 0.383, 0, 0.6315], ["B", "2a", 0.6938, 0, 0.8087], ["B", "4b", 0.0245, 0.1626, 0.3245], ["B", "4b", 0.1324, 0.2569, 0.1188], ["B", "4b", 0.2508, 0.2544, 0.5143], ["B", "4b", 0.3567, 0.1612, 0.3039], ["C", "2a", 0.1964, 0, 0.9942], ["C", "2a", 0.5722, 0, 0.9234], ["C", "2a", 0.8179, 0, 0.7009]], "relaxed_in": "rev-vdW-DF2", "starting_structure": "a calculated one from the Materials Project"}, "values": {"longitudinal_sound_speed_of_a_polycrystal_in_km/s": 14.09, "shear_sound_speed_of_a_polycrystal_in_km/s": 8.84, "Debye_mean_of_the_sound_speeds_in_km/s": 9.7, "highest_sound_speed_in_any_direction_in_km/s": 15.01, "lowest_sound_speed_in_any_direction_in_km/s": 7.82, "acoustic_impedance_of_a_polycrystal_in_MRayl": 35.7, "Debye_temperature_from_the_elastic_constants_in_K": 1493, "least_lattice_thermal_conductivity_at_300_K_by_Cahill's_model_in_W/(m_K)": 1.87, "lattice_thermal_conductivity_at_300_K_by_Slack's_formula_in_W/(m_K)": 90.5}, "notes_on_the_results": {"notes": ["Sound, from the elastic constants by VASP's rev-vdW-DF2: in a polycrystal 14.09 km/s lengthwise and 8.84 in shear, from a bulk modulus of 239 GPa, a shear modulus of 198 GPa and a density of 2.54 g/cm³. Its acoustic impedance is 35.7 MRayl.", "The three waves' speeds in km/s are 14.05, 8.61 and 8.52 along a; 14.60, 9.49 and 7.89 along b; 13.90, 9.69 and 8.17 along c. Over all directions they range from 7.82 to 15.01.", "Debye temperature: 1493 K, from a mean speed of 9.70 km/s, which is over the single crystal's directions and weights the slowest waves most.", "Cahill's model gives 1.87 W/(m K) at 300 K for the conductivity that its lattice would have as a glass, which is roughly the least that it could have.", "Slack's formula gives 91 W/(m K) at 300 K, for 15 atoms in the primitive cell and a Grüneisen parameter of 1.20, which is only guessed from Poisson's ratio, 0.18. No scattering of phonons was calculated."]}, "run_times": {"this_calculation": ["The learned potential PET-OMat, finite-difference Hessian to precondition DFT's relaxation, 9 runs (15 atoms): 10 to 14 s each on 4 vCPUs (AMD EPYC), summing to 1.9 min.", "VASP, rev-vdW-DF2 relaxation in a fixed cell for the elastic constants, 9 runs (15 atoms, 180 k-points): from 58 s (3 steps) to 3.3 min (4 steps) on 32 vCPUs, summing to 17 min.", "Together these used 9.2 vCPU-hours."]}}